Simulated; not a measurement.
{"formula": "Rb2BiNpTe4", "space_group": "P2/m", "property": "Bader charges", "method": {"name": "r²SCAN+rVV10, with Bader's analysis of the density", "program": "our DFT code", "known_error": "In our tests on over 100 crystals, our DFT code's and VASP's mean charges of an element differed by 0.01 e in the median, and by about 0.3 e at most, in perchlorates, where our DFT code's match a calculation with all the electrons."}, "notes": ["Sites are numbered by element in the order of the structure's list, and are given only where an element's atoms differ by 0.05 e or more.", "A Bader charge is not an oxidation state: in a salt it's usually smaller, and in an alloy it also counts how the atoms share the space.", "Our own script averages the atoms' charges, and gives any maximum of the density on a bond between two like atoms of a non-metal or metalloid to those atoms.", "The values leave out spin–orbit coupling.", "The remaining notes are on the crystal's structure and ground state.", "A partly filled 5f shell has several states in r²SCAN, and a calculation can end in one that is up to 0.1 eV per atom above the lowest, with another gap and another ranking of the magnetic orders.", "The ground state's moments on neptunium are the spins alone, without the orbital moments that spin–orbit coupling brings. The real moments on neptunium, and their order, may be quite different, or they may vanish.", "The ground state's two gaps alone don't show whether spin–orbit coupling has inverted the bands.", "With moments on an open 5f shell, the gap in r²SCAN+rVV10 was typically one to two thirds of HSE06's in our tests, both without spin–orbit coupling, which may narrow them.", "With spin–orbit coupling a gap in r²SCAN+rVV10 is usually too narrow, unless the bands are inverted, so it needn't be nearer the real one than the gap without.", "r²SCAN+rVV10 can choose the wrong magnetic order, or give one to a crystal that really has none."], "structure": {"cell": {"a": 7.955, "b": 4.586, "c": 8.864, "beta": 107.33}, "sites": [["Rb", "1a", 0, 0, 0], ["Rb", "1e", 0.5, 0.5, 0], ["Bi", "1f", 0, 0.5, 0.5], ["Np", "1g", 0.5, 0, 0.5], ["Te", "2m", 0.2346, 0, 0.7056], ["Te", "2n", 0.2639, 0.5, 0.2929]], "relaxed_in": "r²SCAN+rVV10", "starting_structure": "a calculated one from the Alexandria database"}, "values": {"mean_charges_e": {"Rb": 0.77, "Bi": 0.91, "Np": 1.69, "Te": -1.04}, "charges_of_unlike_sites_e": {"Te1": -0.97, "Te2": -1.1}, "mean_basin_volumes_Å3": {"Rb": 30.1, "Bi": 27.0, "Np": 24.3, "Te": 49.3}}, "ground_state": {"method": "r²SCAN+rVV10", "program": "our DFT code", "energy_above_hull_meV_per_atom": 6, "magnetic_order": "antiferromagnetic"}, "run_times": {"this_property": ["Our DFT code, r²SCAN+rVV10 single point with Bader charges (16 atoms, 64 k-points, spin-polarised): 2.5 min on 16 vCPUs (Intel Xeon)."]}}